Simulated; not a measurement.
{"title": "Ga in place of In, by its depth in InAs(110)", "sort": "surface segregation", "process": "epitaxy on InAs from the vapour, or its doping, pretreatment or contamination", "equation": "Ga (deep) + In (shallow) → Ga (shallow) + In (deep)", "surface": "InAs(110): unreconstructed, and the face of cleavage rather than the usual one of growth. It is clean.", "series": [{"series": "surface segregation, as the crystal changes (dopant: Ga; its sublattice: cation sites; face: (110); cover: none)", "what_changes": "the crystal", "here": "InAs"}, {"series": "surface segregation, as the dopant changes (its sublattice: cation sites; crystal: InAs; face: (110); cover: none)", "what_changes": "the dopant", "here": "Ga"}, {"series": "surface segregation, as the face changes (dopant: Ga; its sublattice: cation sites; crystal: InAs; cover: none)", "what_changes": "the face", "here": "(110)"}], "method": {"slab": "The slab has 9 atomic layers, and was built at the bulk's r²SCAN+rVV10 lattice constants. Its lowest layer is held, as is the underside's ending of H. The top's reconstruction and cover were chosen, and weren't tested against others. The dopant was relaxed from the lattice's sites. No other form, such as an interstitial, was searched for. For this record DFT relaxed all but the 24 held atoms of the slab's 120 (GaIn₅₃As₅₄H₁₂), in a periodic cell of 12.90 by 12.17 Å at 90° (1.57 nm²) that is 32.5 Å high.", "dft": "Plane-wave PAW DFT in our DFT code, with a cutoff of 510 eV (around which the plane waves fade out), a 2×2 mesh of k-points shifted from Γ by 0.5 and 0.5 of a step, Gaussian smearing of 0.02 eV and a dipole correction. Structures were converged on r²SCAN+rVV10's own forces, to 0.03 eV/Å unless a doubt says otherwise, by our optimiser, in which a learned potential only chooses the next point. Each energy is then a single point with a search for lower electronic states, magnetic ones included. The values in HSE06-D3(BJ), rev-vdW-DF2, RPBE and ωB97M-V are such single points on r²SCAN+rVV10's structures, and not those methods' own minima or saddles. RPBE has no dispersion term, so can put a state that dispersion binds, as it does a large adsorbed molecule, far too high.", "search": "Each slab was relaxed by DFT from the built lattice, with no search for rebuilt forms, so a lower form may exist."}, "known_errors": ["This sort of step missed our check against measurements. Against 6 measured segregation enthalpies on Si(001) and Ge(001), r²SCAN+rVV10 was off by 0.29 eV on average (53% of their mean size), and too low in 4. On the same structures the error was 0.30 eV (53%) in HSE06-D3(BJ), 0.26 eV (47%) in rev-vdW-DF2, 0.28 eV (51%) in RPBE. Of 9 differences over 0.3 eV between those cases, r²SCAN+rVV10 had the right sign in 8, and was off by 0.39 eV (72%) on average. The references are all one laboratory's, from growth that may not have reached equilibrium, and no compound was checked.", "On our structures, mostly of non-metals, VASP's single points repeated 133 of r²SCAN+rVV10's barriers to 0.008 eV on average (1% of their mean size), and 159 reaction energies to 0.012 eV (1%). A finer k-mesh moved such values by under 0.01 eV on average (under 1%), and by 0.17 eV at most.", "Segregation energies can depend more on the k-mesh than that average, where the dopant gives a carrier. A dopant can also give its carrier to the surface's own states, and its energy then needn't have levelled off by the deep reference's layer.", "Energies are electronic ones, extrapolated to no smearing, with no zero-point, thermal or entropy terms and no spin–orbit coupling. They hold for this slab and coverage, and the slab's size wasn't varied for this case."], "values": [{"quantity": "segregation energy to the top atomic layer", "definition": "The neutral slab's energy with the Ga atom there, less that with it in the sixth atomic layer, so it's negative where the shallower site is favoured. There is one Ga atom to 157 Å² of the face, so neither state is the dilute bulk's.", "eV": {"r²SCAN+rVV10": 0.04, "HSE06-D3(BJ)": 0.04, "rev-vdW-DF2": 0.06, "RPBE": 0.05, "ωB97M-V": 0.0}, "agreement": "The slab's 4 methods with dispersion span 0.06 eV. RPBE, without dispersion, has the same sign as r²SCAN+rVV10."}, {"quantity": "segregation energy to the second atomic layer", "definition": "As for the value before, at this site.", "eV": {"r²SCAN+rVV10": -0.01, "HSE06-D3(BJ)": -0.02, "rev-vdW-DF2": 0.01, "RPBE": 0.01, "ωB97M-V": -0.01}, "agreement": "The slab's 4 methods with dispersion lie on both sides of zero, and span 0.03 eV."}, {"quantity": "segregation energy to the third atomic layer", "definition": "As for the value before, at this site.", "eV": {"r²SCAN+rVV10": -0.01, "HSE06-D3(BJ)": -0.01, "rev-vdW-DF2": -0.01, "RPBE": -0.02, "ωB97M-V": -0.01}, "agreement": "The slab's 4 methods with dispersion agree on the sign, and span 0.00 eV."}, {"quantity": "segregation energy to the fourth atomic layer", "definition": "As for the value before, at this site.", "eV": {"r²SCAN+rVV10": -0.01, "HSE06-D3(BJ)": -0.01, "rev-vdW-DF2": 0.0, "RPBE": 0.0, "ωB97M-V": -0.01}, "agreement": "The slab's 4 methods with dispersion span 0.01 eV."}], "states": {"about": "All of these are r²SCAN+rVV10's, unless a key names another method. An atom's number is its place in the cell, and a bonded neighbour is any atom within about 1.3 times the sum of the covalent radii, which at a saddle can be a mere contact. A slab's gap and edges are those of the whole thin slab at its k-points, surface states and underside included, so they aren't the material's own. Those points omit Γ, so they can overstate even the slab's gap, and serve only to compare states. The dipole is the whole cell's, and is positive where its positive end is on top.", "each": [{"state": "Ga in the top atomic layer", "formula": "GaIn₅₃As₅₄H₁₂", "forms_relaxed_by_dft": 1, "bonded_neighbours_Å": {"Ga8": "As20 2.43, As5 2.44, As4 2.44"}, "bader_charges_e": {"Ga8": 0.66}, "gap_eV": {"r²SCAN+rVV10": 1.56, "HSE06-D3(BJ)": 1.88}, "band_edges_from_the_vacuum_eV": {"r²SCAN+rVV10": {"highest_filled": -5.28, "lowest_empty": -3.72}, "HSE06-D3(BJ)": {"highest_filled": -5.42, "lowest_empty": -3.54}}, "dipole_e_Å": 0.08, "positions_Å": "As4 2.31 4.39 24.80; As5 6.29 4.39 24.80; Ga8 4.30 5.57 24.03; As20 4.30 7.45 22.49"}, {"state": "Ga in the second atomic layer", "formula": "GaIn₅₃As₅₄H₁₂", "forms_relaxed_by_dft": 1, "bonded_neighbours_Å": {"Ga16": "As4 2.46, As13 2.49, As14 2.49, As28 2.50"}, "bader_charges_e": {"Ga16": 0.73}, "gap_eV": {"r²SCAN+rVV10": 1.57, "HSE06-D3(BJ)": 1.88}, "band_edges_from_the_vacuum_eV": {"r²SCAN+rVV10": {"highest_filled": -5.26, "lowest_empty": -3.69}, "HSE06-D3(BJ)": {"highest_filled": -5.39, "lowest_empty": -3.51}}, "dipole_e_Å": 0.11, "positions_Å": "As4 2.15 4.09 24.65; As13 0.11 1.52 22.39; As14 4.19 1.52 22.39; Ga16 2.15 2.95 22.47; As28 2.15 4.37 20.42"}, {"state": "Ga in the third atomic layer", "formula": "GaIn₅₃As₅₄H₁₂", "forms_relaxed_by_dft": 1, "bonded_neighbours_Å": {"Ga32": "As44 2.47, As20 2.49, As28 2.50, As29 2.50"}, "bader_charges_e": {"Ga32": 0.76}, "gap_eV": {"r²SCAN+rVV10": 1.57, "HSE06-D3(BJ)": 1.88}, "band_edges_from_the_vacuum_eV": {"r²SCAN+rVV10": {"highest_filled": -5.27, "lowest_empty": -3.7}, "HSE06-D3(BJ)": {"highest_filled": -5.4, "lowest_empty": -3.52}}, "dipole_e_Å": 0.1, "positions_Å": "As20 4.30 7.44 22.26; As28 2.27 4.53 20.33; As29 6.34 4.53 20.33; Ga32 4.30 5.97 20.25; As44 4.30 7.41 18.25"}, {"state": "Ga in the fourth atomic layer", "formula": "GaIn₅₃As₅₄H₁₂", "forms_relaxed_by_dft": 1, "bonded_neighbours_Å": {"Ga40": "As28 2.48, As52 2.49, As38 2.49, As37 2.49"}, "bader_charges_e": {"Ga40": 0.77}, "gap_eV": {"r²SCAN+rVV10": 1.57, "HSE06-D3(BJ)": 1.88}, "band_edges_from_the_vacuum_eV": {"r²SCAN+rVV10": {"highest_filled": -5.26, "lowest_empty": -3.7}, "HSE06-D3(BJ)": {"highest_filled": -5.4, "lowest_empty": -3.52}}, "dipole_e_Å": 0.1, "positions_Å": "As28 2.15 4.35 20.20; As37 0.11 1.51 18.14; As38 4.19 1.51 18.14; Ga40 2.15 2.94 18.16; As52 2.15 4.36 16.12"}, {"state": "Ga in the sixth atomic layer", "formula": "GaIn₅₃As₅₄H₁₂", "forms_relaxed_by_dft": 1, "bonded_neighbours_Å": {"Ga64": "As61 2.49, As62 2.49, As52 2.49, As76 2.49"}, "bader_charges_e": {"Ga64": 0.78}, "gap_eV": {"r²SCAN+rVV10": 1.57, "HSE06-D3(BJ)": 1.88}, "band_edges_from_the_vacuum_eV": {"r²SCAN+rVV10": {"highest_filled": -5.27, "lowest_empty": -3.7}, "HSE06-D3(BJ)": {"highest_filled": -5.4, "lowest_empty": -3.52}}, "dipole_e_Å": 0.1, "positions_Å": "As52 2.15 4.36 15.87; As61 0.11 1.51 13.86; As62 4.19 1.51 13.86; Ga64 2.15 2.93 13.83; As76 2.15 4.36 11.79"}]}, "run_times": ["r²SCAN+rVV10 relaxation in our DFT code, with the learned potential PET-MAD choosing the steps, 5 runs (120 atoms): 246 to 782 s each on 16 vCPUs (AMD EPYC, Intel Xeon).", "r²SCAN+rVV10 single point in our DFT code, with a search for lower electronic states, 5 runs (120 atoms): 452 to 841 s each on 16 vCPUs (AMD EPYC 9755, Intel Xeon 6975P-C, Intel Xeon Platinum 8124M, Intel Xeon Platinum 8488C).", "rev-vdW-DF2 single point in our DFT code, with a search for lower electronic states, 5 runs (120 atoms): 179 to 573 s each on 16 vCPUs (AMD EPYC, Intel Xeon).", "RPBE single point in our DFT code, with a search for lower electronic states, 5 runs (120 atoms): 140 to 389 s each on 16 vCPUs (AMD EPYC, Intel Xeon).", "HSE06-D3(BJ) single point in our DFT code, with a search for lower electronic states, 5 runs (120 atoms): 42 to 48 s each on one H100.", "ωB97M-V single point in our DFT code, with a search for lower electronic states, 5 runs (120 atoms): 135 to 146 s each on one H100."]}